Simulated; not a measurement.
{"formula": "Ce6PuO12", "space_group": "R-3", "property": "plasma frequency and Fermi velocity", "method": {"name": "r²SCAN+U (U = 1 eV on Ce and 1 eV on Pu)", "program": "The DFT code and BoltzTraP2 26.3.1", "known_error": "In our tests on 28 metals, its plasma frequencies missed the measured ones by 13% in the median and were mostly too high, most of all in the magnets Fe and FeSn, at 1.7 and 2.6 times the measured."}, "notes": ["BoltzTraP2 interpolated the bands from 376 irreducible k-points. The sums over the Fermi surface are at 300 K, without spin–orbit coupling. The plasma frequency is Drude's, unscreened. All electrons are taken to have one mean free path λ, which isn't calculated. Correlations that make electrons heavier are left out.", "In reality an actinide's 5f bands are much changed by spin–orbit coupling and by correlation, which are left out, so these figures are only a rough guide wherever those bands reach the Fermi level.", "These figures depend on the U, and this method can leave a real Mott insulator metallic.", "These are the figures of the magnetic order that is given, and can change much with that order.", "Where Ce's 4f states lie at the Fermi level, their correlation can make the real velocity and plasma frequency far lower.", "The remaining notes are on the crystal's structure and ground state.", "r²SCAN+U can choose the wrong magnetic order, or give one to a crystal that really has none."], "caution": "The crystal's structure or ground state is in some doubt; see the notes after the results.", "values": {"plasma_frequency_eV": 0.27, "rms_fermi_velocity_1e5_m_per_s": 0.15, "resistivity_times_mean_free_path_1e-16_ohm_m2": 114, "lowest_plasma_frequency_eV": 0.26, "highest_plasma_frequency_eV": 0.28, "resistivity_times_mean_free_path_along_best_axis_1e-16_ohm_m2": 114, "resistivity_times_mean_free_path_along_worst_axis_1e-16_ohm_m2": 116, "spin_polarisation_of_current_percent": 100}, "structure": {"cell": {"a": 10.344, "c": 9.611}, "sites": [["Ce", "18f", 0.0466, 0.2549, 0.6529], ["Pu", "3a", 0, 0, 0], ["O", "18f", 0.035, 0.2209, 0.3982], ["O", "18f", 0.0384, 0.2095, 0.8946]], "relaxed_in": "r²SCAN+U (U = 1 eV on Ce and 1 eV on Pu)", "starting_structure": "a calculated one from the Alexandria database"}, "ground_state": {"method": "r²SCAN+U", "program": "dft", "energy_above_hull_meV_per_atom": 0, "magnetic_order": "ferromagnetic", "kind_of_order_is_decided_in_this_method": false}, "notes_on_the_results": {"notes": ["The plasma frequency is 0.26 eV in the ab plane and 0.28 along c, with a root mean square of 0.27.", "The resistivity times λ is 114 × 10⁻¹⁶ Ω m² in the ab plane and 116 along c, with a harmonic mean of 114.", "The mean plasma frequency is 0.27 eV for the majority spin and 0.00 eV for the minority spin, which add in squares. In these sums the two spins have 1.93 and 0.00 states per eV and atom. With one relaxation time, the current's spin polarisation is 100%, in favour of the majority spin.", "The remaining notes are on the crystal's structure and ground state.", "One compound that might be among its lowest competing phases, Ce₁₆O₂₇ (from the Materials Project, space group P1, with 86 atoms in its primitive cell), went uncalculated, so the energy above the hull may be too low.", "The ground state's moments on plutonium are the spins alone, without the orbital moments that spin–orbit coupling brings. The real moments on plutonium, and their order, may be quite different, or they may vanish.", "The magnetic order is undecided, since the lowest states are too close to rank with confidence.", "The ground state's Fermi level lies less than 0.1 eV below a gap of about 0.6 eV, with 2 holes between them for every 19 atoms.", "The crystal comes out as a metal with its U, which suits insulators: a U favours moments, and an order of charges or orbitals that would open a gap can be missed."]}, "run_times": {"this_property": ["r²SCAN+U single point with band energies, 5 runs (19 atoms, 320 k-points, spin-polarised): from 2.1 min (bands at 320 k-points) to 4.2 min (bands at 376 k-points) on 16 vCPUs, summing to 17 min.", "BoltzTraP2, band interpolation and Boltzmann transport, 3 runs (19 atoms, 6 bands): from 3 s (50 irreducible k-points) to 4 s (376 irreducible k-points) on 4 vCPUs (AMD EPYC), summing to 10 s.", "Together these used 4.6 vCPU-hours."]}}